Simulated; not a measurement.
{"formula": "Mg2NiIrGe2", "space_group": "Ibam", "property": "plasma frequency and Fermi velocity", "method": {"name": "r²SCAN", "program": "The DFT code and BoltzTraP2 26.3.1", "known_error": "In our tests on 28 metals, its plasma frequencies missed the measured ones by 13% in the median and were mostly too high, most of all in the magnets Fe and FeSn, at 1.7 and 2.6 times the measured."}, "notes": ["BoltzTraP2 interpolated the bands from 3424 irreducible k-points. The sums over the Fermi surface are at 300 K, without spin–orbit coupling. The plasma frequency is Drude's, unscreened. All electrons are taken to have one mean free path λ, which isn't calculated. Correlations that make electrons heavier are left out."], "structure": {"cell": {"a": 5.546, "b": 12.32, "c": 5.749}, "sites": [["Mg", "8j", 0.2463, 0.3416, 0], ["Ni", "4a", 0, 0, 0.25], ["Ir", "4b", 0.5, 0, 0.25], ["Ge", "8j", 0.237, 0.1181, 0]], "relaxed_in": "r²SCAN", "starting_structure": "a calculated one from the Alexandria database"}, "values": {"plasma_frequency_eV": 3.5, "rms_fermi_velocity_1e5_m_per_s": 3.97, "resistivity_times_mean_free_path_1e-16_ohm_m2": 18.0, "lowest_plasma_frequency_eV": 3.01, "highest_plasma_frequency_eV": 3.8, "resistivity_times_mean_free_path_along_best_axis_1e-16_ohm_m2": 14.6, "resistivity_times_mean_free_path_along_worst_axis_1e-16_ohm_m2": 23.5}, "ground_state": {"method": "r²SCAN", "program": "dft", "energy_above_hull_meV_per_atom": 48, "magnetic_order": "none"}, "notes_on_the_results": {"notes": ["The plasma frequency is 3.80 eV along c, 3.63 along b and 3.01 along a, with a root mean square of 3.50. On their own k-mesh, these sums have 0.49 states per eV and atom at the Fermi level.", "The resistivity times λ is 14.6 × 10⁻¹⁶ Ω m² along c, 18.2 along b and 23.5 along a, with a harmonic mean of 18.0."]}, "run_times": {"this_property": ["r²SCAN single point with band energies, 11 runs (12 atoms, 245 k-points): from 12 s (bands at 77 k-points) to 47 s (bands at 1,268 k-points) on 16 vCPUs (AMD EPYC), summing to 5.0 min.", "BoltzTraP2, band interpolation and Boltzmann transport, 4 runs (12 atoms, 6 bands): from 5 s (195 irreducible k-points) to 10 s (1,268 irreducible k-points) on 4 vCPUs (Intel Xeon), summing to 26 s.", "BoltzTraP2, band interpolation and Boltzmann transport (12 atoms, 6 bands, 3,424 irreducible k-points): 40 s on 32 vCPUs (AMD EPYC).", "Together these used 1.7 vCPU-hours."]}}